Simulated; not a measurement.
{"material": "amorphous Ge₁₁Si₅Te₆₈Se₁₆", "nominal_atomic_percent": {"Ge": 11.0, "Se": 16.0, "Si": 5.0, "Te": 68.0}, "how_its_cells_were_made": "A learned potential (a NEP) cooled 6 melts of about 100 atoms (starting temperature 1200 K) at 0.7 K/ps, under 0.3 GPa, and another, PET-MAD, annealed them. VASP, in r²SCAN+rVV10 without spin, then relaxed each glass's atoms and volume at 0 K. The melts were cooled under a load, which was chosen to bring six trial glasses near their measured densities. So fast a quench leaves more disorder than a real glass has, and the composition may really crystallise or unmix.", "cell": "Number 6 of 6. One cell's values scatter about the glass's.", "atoms_in_the_cell": {"Ge": 11, "Se": 16, "Si": 5, "Te": 68}, "structure": {"method": "A learned potential's quench, last relaxed in r²SCAN+rVV10 by our DFT code.", "cubic_cell_side_angstrom": 15.198, "positions_angstrom": {"Ge": [[2.45, 8.66, 12.77], [7.86, 10.02, 14.31], [11.33, 9.66, 0.66], [10.42, 12.09, 13.22], [0.09, 15.03, 6.17], [12.89, 6.89, 8.86], [7.44, 6.63, 8.5], [1.3, 5.81, 0.42], [4.06, 5.76, 10.53], [0.39, 2.19, 15.02], [6.8, 11.18, 3.87]], "Se": [[0.23, 2.56, 12.65], [11.01, 5.64, 0.74], [9.22, 10.25, 12.4], [11.13, 5.34, 9.48], [9.51, 6.6, 12.63], [11.91, 12.3, 11.38], [6.92, 8.82, 4.24], [13.03, 5.2, 13.14], [12.9, 14.94, 13.91], [12.51, 8.67, 14.05], [8.89, 8.38, 9.25], [11.39, 11.97, 0.18], [12.24, 8.51, 10.58], [14.73, 14.54, 10.93], [14.39, 6.25, 1.41], [13.4, 2.61, 0.77]], "Si": [[10.38, 7.21, 10.56], [13.64, 13.27, 12.49], [13.08, 4.81, 0.21], [11.42, 6.66, 13.9], [13.81, 1.0, 12.2]], "Te": [[7.28, 12.33, 0.23], [0.96, 14.84, 0.02], [7.75, 15.08, 2.66], [9.59, 10.73, 6.32], [5.83, 8.64, 13.48], [11.84, 4.0, 4.33], [7.06, 14.32, 10.98], [1.11, 6.01, 12.97], [12.27, 7.46, 6.36], [0.11, 0.2, 3.54], [5.08, 1.64, 3.93], [14.28, 9.33, 6.16], [6.8, 1.35, 15.13], [13.69, 11.9, 8.51], [2.97, 7.62, 1.31], [9.99, 0.43, 10.67], [12.37, 9.64, 3.03], [6.16, 5.69, 0.66], [3.1, 8.16, 10.18], [2.48, 12.9, 10.84], [0.49, 10.05, 11.5], [7.88, 12.32, 9.17], [10.28, 0.67, 1.9], [9.33, 8.3, 5.05], [3.22, 0.47, 10.53], [4.43, 14.46, 2.62], [14.15, 3.91, 7.47], [5.32, 7.35, 7.17], [13.12, 13.68, 3.11], [3.63, 11.75, 8.67], [9.15, 12.34, 4.11], [2.36, 3.48, 0.97], [9.32, 0.82, 7.87], [5.34, 0.09, 8.85], [2.15, 6.39, 5.31], [11.83, 13.42, 7.23], [12.19, 2.35, 10.86], [6.63, 5.5, 10.68], [3.66, 0.26, 0.1], [6.36, 2.19, 12.4], [1.98, 12.73, 3.84], [9.0, 8.57, 0.95], [15.02, 11.55, 13.75], [4.96, 4.69, 6.6], [8.88, 14.1, 13.71], [2.16, 1.17, 7.0], [0.75, 8.4, 4.07], [3.2, 11.35, 0.2], [0.57, 12.48, 6.61], [2.44, 2.41, 4.53], [7.29, 2.59, 8.12], [14.57, 4.52, 4.77], [4.48, 11.01, 12.87], [13.19, 0.65, 7.5], [2.98, 4.14, 8.82], [7.37, 4.79, 4.69], [9.03, 2.72, 11.94], [5.27, 12.28, 5.6], [3.19, 10.39, 4.9], [5.42, 10.34, 1.65], [8.88, 4.84, 6.98], [0.19, 5.88, 8.92], [4.28, 5.9, 3.0], [14.56, 11.35, 2.53], [3.68, 4.94, 12.96], [11.34, 1.25, 4.38], [7.92, 3.68, 0.97], [5.89, 10.48, 9.74]]}}, "density": {"method": "The volume that VASP's r²SCAN+rVV10 gave after the learned potential's quench.", "known_error": "It was about 4% under the measured density in 32 chalcogenide glasses and films.", "g_per_cm3": 5.15}, "thermal_conductivity": {"method": "Calculated by the harmonic theory of Allen and Feldman, in r²SCAN+rVV10 without spin, by our plane-wave PAW DFT code. That relaxed the cell's atoms again at its volume, to 0.003 eV/Å, and found its force constants by perturbation theory, at 300 eV and Γ. They were interpolated to 4×4×4 wavevectors. The long-ranged forces of the Born charges are left out in this cell, where the filled and empty levels at that k-point, which may be a defect's, lie within 0.5 eV, and the levels there are smeared by 0.05 eV. A mode's diffusivity sums its couplings to the others by the heat flux, and we gave that sum's delta function a Gaussian's standard deviation of 0.28 meV, which is four spacings of the lower half of the modes. The modes have Bose–Einstein statistics, and the structure is frozen at every temperature. Anharmonicity, the long free paths of sound waves, any electrons' heat and a film's interfaces are left out.", "known_error": "It usually reads low, and it failed its check on changes. For about 35 chalcogenide glasses and films at room temperature, it gave a median of about 0.75 of the measured value, and 0.6 to 1.15 for eight in ten. Most bulk selenides read about 0.7, as did Ge₂Sb₂Te₅, the best-measured film, while one laboratory's films and two Te-rich glasses mostly read high. It followed the changes among bulk Ge–Ga–Se glasses, but among like tellurides it did worse than assuming none. Other temperatures are unchecked, and many such glasses soften or crystallise below 600 K.", "at_300_k_w_per_m_k": 0.123, "along_x_y_and_z_at_300_k_w_per_m_k": [0.144, 0.119, 0.105], "by_temperature_w_per_m_k": {"100 K": 0.117, "150 K": 0.12, "200 K": 0.122, "250 K": 0.122, "300 K": 0.123, "400 K": 0.123, "500 K": 0.123, "600 K": 0.123}}, "run_times": ["r²SCAN+rVV10 relaxation, perturbation theory and Allen–Feldman sums in our DFT code (100 atoms): 3,238 s on 16 vCPUs (AMD EPYC)."]}